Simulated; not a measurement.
{"formula": "Co2VIn", "space_group": "P4/mmm", "property": "plasma frequency and Fermi velocity", "method": {"name": "r²SCAN", "program": "The DFT code and BoltzTraP2 26.3.1", "known_error": "In our tests on 28 metals, its plasma frequencies missed the measured ones by 13% in the median and were mostly too high, most of all in the magnets Fe and FeSn, at 1.7 and 2.6 times the measured."}, "notes": ["BoltzTraP2 interpolated the bands from 198 irreducible k-points. The sums over the Fermi surface are at 300 K, without spin–orbit coupling. The plasma frequency is Drude's, unscreened. All electrons are taken to have one mean free path λ, which isn't calculated. Correlations that make electrons heavier are left out.", "These are the figures of the magnetic order that is given, and can change much with that order.", "The remaining notes are on the crystal's structure and ground state.", "r²SCAN puts the magnetic metals Cr, Fe and Co too low in energy beside many of their compounds, so one that has been made can seem unstable, most of all where that element is among its competing phases.", "r²SCAN can give a metal moments that are too large, or that the real one lacks, and can choose the wrong order."], "structure": {"cell": {"a": 3, "c": 6.039}, "sites": [["Co", "2g", 0, 0, 0.2134], ["V", "1c", 0.5, 0.5, 0], ["In", "1d", 0.5, 0.5, 0.5]], "relaxed_in": "r²SCAN", "starting_structure": "a guess, made by putting other elements into a known structure and scaling its cell"}, "values": {"plasma_frequency_eV": 2.12, "rms_fermi_velocity_1e5_m_per_s": 2.06, "resistivity_times_mean_free_path_1e-16_ohm_m2": 29.8, "lowest_plasma_frequency_eV": 1.35, "highest_plasma_frequency_eV": 2.41, "resistivity_times_mean_free_path_along_best_axis_1e-16_ohm_m2": 21.7, "resistivity_times_mean_free_path_along_worst_axis_1e-16_ohm_m2": 117, "spin_polarisation_of_current_percent": 6}, "ground_state": {"method": "r²SCAN", "program": "dft", "energy_above_hull_meV_per_atom": 24, "magnetic_order": "ferrimagnetic"}, "notes_on_the_results": {"notes": ["The plasma frequency is 2.41 eV in the ab plane and 1.35 along c, with a root mean square of 2.12.", "The resistivity times λ is 21.7 × 10⁻¹⁶ Ω m² in the ab plane and 117 along c, with a harmonic mean of 29.8.", "The mean plasma frequency is 1.54 eV for the majority spin and 1.45 eV for the minority spin, which add in squares. In these sums the two spins have 0.46 and 0.09 states per eV and atom, with root-mean-square velocities of 1.64 and 3.43 × 10⁵ m/s. With one relaxation time, the current's spin polarisation is 6%, in favour of the majority spin."]}, "run_times": {"this_property": ["r²SCAN single point with band energies, 3 runs (8 atoms, 768 k-points, spin-polarised): from 15 s (bands at 84 k-points) to 20 s (bands at 320 k-points) on 16 vCPUs (AMD EPYC), summing to 51 s.", "BoltzTraP2, band interpolation and Boltzmann transport, 2 runs (8 atoms, 16 bands): 6 s (84 irreducible k-points) and 9 s (198 irreducible k-points) on 4 vCPUs (AMD EPYC).", "Together these used 15 vCPU-minutes."]}}